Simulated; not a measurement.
{"formula": "Sc5ZnGa4", "space_group": "P4/mmm", "property": "Bader charges", "method": {"name": "r²SCAN, with Bader's analysis of the density", "program": "our DFT code", "known_error": "In our tests on over 100 crystals, our DFT code's and VASP's mean charges of an element differed by 0.01 e in the median, and by about 0.3 e at most, in perchlorates, where our DFT code's match a calculation with all the electrons."}, "notes": ["A Bader charge is not an oxidation state: in a salt it's usually smaller, and in an alloy it also counts how the atoms share the space.", "Our own script averages the atoms' charges, and gives any maximum of the density on a bond between two like atoms of a non-metal or metalloid to those atoms.", "Electrons between the atoms, as in an electride, count as an atom's unless the density has a maximum there."], "structure": {"cell": {"a": 3.337, "c": 16.663}, "sites": [["Sc", "1a", 0, 0, 0], ["Sc", "2g", 0, 0, 0.2007], ["Sc", "2g", 0, 0, 0.4015], ["Zn", "1d", 0.5, 0.5, 0.5], ["Ga", "2h", 0.5, 0.5, 0.1005], ["Ga", "2h", 0.5, 0.5, 0.303]], "relaxed_in": "r²SCAN", "starting_structure": "a calculated one from the Alexandria database"}, "values": {"mean_charges_e": {"Sc": 1.39, "Zn": -1.31, "Ga": -1.4}, "mean_basin_volumes_Å3": {"Sc": 12.2, "Zn": 23.5, "Ga": 25.2}}, "ground_state": {"method": "r²SCAN", "program": "our DFT code", "energy_above_hull_meV_per_atom": 45, "magnetic_order": "none"}, "run_times": {"this_property": ["Our DFT code, r²SCAN single point with Bader charges (10 atoms, 484 k-points): 15 s on 4 vCPUs (AMD EPYC)."]}}